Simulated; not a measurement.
{"material": "amorphous HfSiO₄", "defect": "Ni in place of Hf", "method": "These results are calculated by density functional theory, in the hybrid HSE06 unless a key names another functional. The film is modelled by 6 periodic cells, with no surface, which were chosen from 8 for a low energy, a wide gap and few dangling bonds. First the learned potential PET-MAD-S 1.6 quenched them from the melt at about 70 K/ps, with springs to keep hot anions from pairing. r²SCAN then aged each by keeping whichever of over 100 local disturbances lowered it, and r²SCAN+rVV10 relaxed it to zero stress. Plain r²SCAN then relaxed its atoms once more. Each site is a random Hf atom of a cell. The film only relaxes about the defect, and isn't melted or annealed with it, so an impurity that was there during growth may be bonded otherwise. Our plane-wave PAW DFT code relaxed each charge at fixed volume and spin, first in r²SCAN (500 eV) from distorted starts and from the neighbouring charges' structures, and then in HSE06 (450 eV) from the best of those, and at some sites also from the bond that two holes make in the cell with nothing added, at Γ. Spin–orbit coupling and zero-point motion are left out. Charged cells have Kumagai and Oba's correction, and vertical levels that of Gake et al., both in our own code, with the film's dielectric constants from perturbation theory in r²SCAN, at Γ in one to three of its cells. A carrier that is trapped away from the defect gets a point charge of its own, even in a neutral cell. Where such a neutral has one pair and no spin, the defect's point charge is shifted by the dipole of the ions' moves. With a distant carrier the correction is rough, and can be off by more than the error stated below.", "known_error": "In our tests, mostly on vacancies, H and main-group guests in oxides and nitrides, a site's thermodynamic level in HSE06 moved by 0.05 eV in VASP at the same structures (root mean square), by 0.2 in a cell four times as large, and by 0.2 with 60% more starts, which moved a mean of six sites by 0.1. Most hardly moved, and a few by 1 eV or more. Those starts moved HSE06's vertical levels by 0.4 eV, and formation energies in both HSE06 and r²SCAN by 0.2, apart from two sites in Si₃N₄. Where we compared them, HSE06's gaps of such cells lay from about 1.5 eV under measured ones (SiO₂ and AlN) to about 1 over (Nb₂O₅), so whether a level near an edge is in a real film's gap isn't settled.", "check_against_measurements": "In HSE06, eleven vertical levels in amorphous oxides were 0.9 eV from measured absorption, photoemission and detrapping energies (root mean square), which misses our bar of 0.6, though an absorption also has the attraction that these leave out. The error in a change was 1.2 eV, against 2.1 for predicting none. HSE06's thermodynamic levels in two silicate glasses failed against redox potentials in melts: under 80% of pairs were in order, and changes were worse than predicting none. A melt compensates each charge and these cells don't, and the errors follow the defect's charge, by about 1 eV for each unit.", "definitions": "A level is the Fermi level at which two relaxed charges are equal in energy, whatever barrier lies between them. A vertical level keeps the atoms of its first charge, and has no attraction between electron and hole. Each method's edges are its own highest filled and lowest empty levels of the same cell with nothing added. They can be tail states, and they and the film's own traps can lie on the miscoordinated atoms that a fast quench leaves. U is the level at which a charge gains an electron less that at which it loses one. It is given only at sites where every carrier is on or beside the defect, and the spin on the Ni changes in both steps with no bond between anions made or broken, so its mean needn't be the difference of the mean levels. A carrier counts as spread if under about half of it lies in a sphere of 15 atoms' volume. So small a cell can't hold a shallow, hydrogen-like state. A state with no unpaired electron is spin-restricted. Each method has its own state of each charge, which is the lowest that it found before any correction, except that one with a spread carrier has to be 0.7 eV lower to count, and one with a carrier trapped elsewhere 0.5 eV. Charges that weren't tried can be lower, as the film itself can trap further carriers. A bond is any contact within 0.45 Å of the covalent radii's sum that no third atom bridges at over 80°. But two cations, or two anions, that have two N or O neighbours in common count as bonded only if they share a filled orbital near the gap. Formation energies have the Fermi level at the method's own valence edge, and exchange atoms with fcc Ni and hcp Hf. They leave out what the glass itself gained, where undoing the defect shows a gain. If the Ni held all the change, its formal valence would be the charge plus 4.", "charges_tried": ["+1", "0", "−1", "−2", "−3"], "sites": 6, "levels": [{"charges": "+1/0", "above_valence_edge_in_hse06_ev": null, "below_conduction_edge_in_hse06_ev": null, "above_valence_edge_by_site_in_hse06_ev": [2.2, 1.18, null, null, null, null], "above_valence_edge_in_r2scan_ev": null, "notes_on_hse06": ["At 1 of the 6 sites the spin changes on the atoms beside the Ni, and hardly on the Ni itself.", "At 1 of the 6 sites there is no value, as at charge +1 two holes may do better in the bond that they make in the cell with nothing added, which the search didn't settle.", "At 1 of the 6 sites there is no value, as at charge +1 and 0 two holes may do better in the bond that they make in the cell with nothing added, which the search didn't settle.", "At 1 of the 6 sites there is no value, as our model of point charges can't reliably place the carriers of charge +1.", "At 1 of the 6 sites there is no value, as our model of point charges can't reliably place the carriers of charge 0."]}, {"charges": "0/−1", "above_valence_edge_in_hse06_ev": null, "below_conduction_edge_in_hse06_ev": null, "above_valence_edge_by_site_in_hse06_ev": [0.95, 1.19, 1.01, null, 0.61, null], "above_valence_edge_in_r2scan_ev": null, "notes_on_hse06": ["At 2 of the 6 sites the spin changes on the atoms beside the Ni, and hardly on the Ni itself.", "At 1 of the 6 sites there is no value, as at charge 0 two holes may do better in the bond that they make in the cell with nothing added, which the search didn't settle.", "At 1 of the 6 sites there is no value, as our model of point charges can't reliably place the carriers of charge 0."]}, {"charges": "−1/−2", "above_valence_edge_in_hse06_ev": {"mean": 2.01, "standard_deviation": 0.4, "sites": 6}, "below_conduction_edge_in_hse06_ev": {"mean": 3.93, "standard_deviation": 0.37, "sites": 6}, "above_valence_edge_by_site_in_hse06_ev": [2.07, 2.48, 2.33, 1.35, 2.04, 1.78], "above_valence_edge_in_r2scan_ev": {"mean": 1.61, "standard_deviation": 0.43, "sites": 6}, "notes_on_hse06": ["At 2 of the 6 sites the spin changes on the atoms beside the Ni, and hardly on the Ni itself."]}, {"charges": "−2/−3", "above_valence_edge_in_hse06_ev": {"mean": 5.23, "standard_deviation": 0.28, "sites": 6}, "below_conduction_edge_in_hse06_ev": {"mean": 0.71, "standard_deviation": 0.25, "sites": 6}, "above_valence_edge_by_site_in_hse06_ev": [4.98, 5.74, 5.21, 4.99, 5.18, 5.28], "above_valence_edge_in_r2scan_ev": {"mean": 4.31, "standard_deviation": 0.25, "sites": 6}}, {"charges": "+1/−1", "above_valence_edge_in_hse06_ev": null, "below_conduction_edge_in_hse06_ev": null, "above_valence_edge_by_site_in_hse06_ev": [1.58, 1.19, null, null, null, 1.79], "above_valence_edge_where_all_carriers_are_on_or_beside_the_defect_in_hse06_ev": null, "above_valence_edge_in_r2scan_ev": null, "notes_on_hse06": ["At 2 of the 6 sites there is no value, as at charge +1 two holes may do better in the bond that they make in the cell with nothing added, which the search didn't settle.", "At 1 of the 6 sites there is no value, as our model of point charges can't reliably place the carriers of charge +1.", "At 1 of the 6 sites a carrier lies mainly on the film's atoms beyond the defect's first neighbours at charge +1, in a trap that the film has anyway or that the defect made."]}, {"charges": "0/−2", "above_valence_edge_in_hse06_ev": null, "below_conduction_edge_in_hse06_ev": null, "above_valence_edge_by_site_in_hse06_ev": [1.51, 1.84, 1.67, null, 1.32, null], "above_valence_edge_in_r2scan_ev": null, "notes_on_hse06": ["At 1 of the 6 sites there is no value, as at charge 0 two holes may do better in the bond that they make in the cell with nothing added, which the search didn't settle.", "At 1 of the 6 sites there is no value, as our model of point charges can't reliably place the carriers of charge 0."]}], "vertical_levels": [{"from_charge": "+1", "to_charge": "0", "above_valence_edge_in_hse06_ev": null, "below_conduction_edge_in_hse06_ev": null, "above_valence_edge_by_site_in_hse06_ev": [3.25, 2.35, null, null, null, null], "notes_on_hse06": ["At 4 of the 6 sites there is no value, as a carrier lay away from the defect, the orbital nearest the gap wasn't the defect's, the changed state wasn't found on it, a calculation failed, or a relaxed state is in doubt. Any mean leaves such sites out."]}, {"from_charge": "0", "to_charge": "−1", "above_valence_edge_in_hse06_ev": null, "below_conduction_edge_in_hse06_ev": null, "above_valence_edge_by_site_in_hse06_ev": [2.42, 3.02, 2.3, null, 2.0, null], "notes_on_hse06": ["At 2 of the 6 sites there is no value, as a carrier lay away from the defect, the orbital nearest the gap wasn't the defect's, the changed state wasn't found on it, a calculation failed, or a relaxed state is in doubt. Any mean leaves such sites out."]}, {"from_charge": "−1", "to_charge": "−2", "above_valence_edge_in_hse06_ev": {"mean": 3.54, "standard_deviation": 0.5, "sites": 6}, "below_conduction_edge_in_hse06_ev": {"mean": 2.4, "standard_deviation": 0.48, "sites": 6}, "above_valence_edge_by_site_in_hse06_ev": [4.04, 3.88, 3.82, 2.72, 3.57, 3.2]}, {"from_charge": "−2", "to_charge": "−1", "above_valence_edge_in_hse06_ev": {"mean": 0.66, "standard_deviation": 0.29, "sites": 5}, "below_conduction_edge_in_hse06_ev": {"mean": 5.29, "standard_deviation": 0.25, "sites": 5}, "above_valence_edge_by_site_in_hse06_ev": [0.7, 0.97, 0.9, 0.3, 0.45, null], "notes_on_hse06": ["At 1 of the 6 sites there is no value, as a carrier lay away from the defect, the orbital nearest the gap wasn't the defect's, the changed state wasn't found on it, or a calculation failed. Any mean leaves such sites out."]}, {"from_charge": "−2", "to_charge": "−3", "above_valence_edge_in_hse06_ev": {"mean": 6.66, "standard_deviation": 0.26, "sites": 6}, "below_conduction_edge_in_hse06_ev": {"mean": -0.72, "standard_deviation": 0.24, "sites": 6}, "above_valence_edge_by_site_in_hse06_ev": [6.87, 6.86, 6.87, 6.24, 6.49, 6.61], "notes_on_hse06": ["At all 6 sites it lies within the conduction band."]}, {"from_charge": "−3", "to_charge": "−2", "above_valence_edge_in_hse06_ev": {"mean": 3.73, "standard_deviation": 0.29, "sites": 6}, "below_conduction_edge_in_hse06_ev": {"mean": 2.21, "standard_deviation": 0.31, "sites": 6}, "above_valence_edge_by_site_in_hse06_ev": [3.91, 4.15, 3.44, 3.55, 3.45, 3.88]}], "u_by_charge_in_hse06_ev": {"−1": {"mean": 1.32, "sites": 1}, "−2": {"mean": 3.19, "standard_deviation": 0.26, "sites": 4}}, "states_in_hse06": [{"charge": "+1", "sites_by_where_its_carriers_lie": null, "sites_where_it_is_the_lowest_of_the_charges_tried_somewhere_in_the_gap": 2, "sites_where_the_lowest_charge_is_unknown_as_one_has_no_energy": 4, "sites_by_unpaired_electrons": null, "sites_by_element_with_most_spin": null, "sites_with_a_new_bond_between_anions": null, "spin_on_the_added_Ni_where_the_state_has_unpaired_electrons": null, "bonds_of_the_added_Ni": null, "formation_energy_in_r2scan_ev": null}, {"charge": "0", "sites_by_where_its_carriers_lie": null, "sites_where_it_is_the_lowest_of_the_charges_tried_somewhere_in_the_gap": 1, "sites_where_the_lowest_charge_is_unknown_as_one_has_no_energy": 4, "sites_by_unpaired_electrons": null, "sites_by_element_with_most_spin": null, "sites_with_a_new_bond_between_anions": null, "spin_on_the_added_Ni_where_the_state_has_unpaired_electrons": null, "bonds_of_the_added_Ni": null, "formation_energy_in_r2scan_ev": null}, {"charge": "−1", "sites_by_where_its_carriers_lie": {"on or beside the defect": 6}, "sites_where_it_is_the_lowest_of_the_charges_tried_somewhere_in_the_gap": 2, "sites_where_the_lowest_charge_is_unknown_as_one_has_no_energy": 4, "sites_by_unpaired_electrons": {"3": 3, "1": 3}, "sites_by_element_with_most_spin": {"Ni": 6}, "spin_on_the_added_Ni_where_the_state_has_unpaired_electrons": {"mean": 1.43, "standard_deviation": 0.58, "sites": 6}, "bonds_of_the_added_Ni": {"O": {"mean_number": 4.3, "mean_length_angstrom": 1.91}}, "formation_energy_in_r2scan_ev": {"mean": 10.58, "standard_deviation": 0.48, "sites": 6}}, {"charge": "−2", "sites_by_where_its_carriers_lie": {"on or beside the defect": 6}, "sites_where_it_is_the_lowest_of_the_charges_tried_somewhere_in_the_gap": 2, "sites_where_the_lowest_charge_is_unknown_as_one_has_no_energy": 4, "sites_by_unpaired_electrons": {"2": 6}, "sites_by_element_with_most_spin": {"Ni": 6}, "spin_on_the_added_Ni_where_the_state_has_unpaired_electrons": {"mean": 1.77, "standard_deviation": 0.02, "sites": 6}, "bonds_of_the_added_Ni": {"O": {"mean_number": 4.5, "mean_length_angstrom": 2.03}}, "formation_energy_in_r2scan_ev": {"mean": 12.19, "standard_deviation": 0.62, "sites": 6}}, {"charge": "−3", "sites_by_where_its_carriers_lie": {"on or beside the defect": 6}, "sites_where_it_is_the_lowest_of_the_charges_tried_somewhere_in_the_gap": 2, "sites_where_the_lowest_charge_is_unknown_as_one_has_no_energy": 4, "sites_by_unpaired_electrons": {"1": 6}, "sites_by_element_with_most_spin": {"Ni": 6}, "spin_on_the_added_Ni_where_the_state_has_unpaired_electrons": {"mean": 0.96, "standard_deviation": 0.02, "sites": 6}, "bonds_of_the_added_Ni": {"O": {"mean_number": 3.2, "mean_length_angstrom": 1.99}}, "formation_energy_in_r2scan_ev": {"mean": 16.5, "standard_deviation": 0.84, "sites": 6}}], "film": {"cells": 6, "atoms_in_a_cell": {"Hf": 18, "O": 72, "Si": 18}, "atoms_of_all_its_cells_by_number_of_bonds_in_r2scan": {"Hf": {"5": 20, "6": 59, "7": 25, "8": 4}, "O": {"2": 219, "3": 196, "4": 17}, "Si": {"4": 107, "5": 1}}, "density_in_r2scan_rvv10_g_per_cm3": 5.42, "static_dielectric_constant_in_r2scan": 9.19, "electronic_dielectric_constant_in_r2scan": 3.09, "gap_in_hse06_ev": 5.94, "gap_in_r2scan_ev": 4.77, "cells_found_to_trap_one_hole_stably_with_nothing_added_in_hse06": "6 of 6", "level_of_that_hole_above_valence_edge_in_hse06_ev": {"mean": 0.82, "standard_deviation": 0.19, "sites": 6}, "cells_found_to_trap_one_electron_stably_with_nothing_added_in_hse06": "6 of 6", "level_of_that_electron_above_valence_edge_in_hse06_ev": {"mean": 5.36, "standard_deviation": 0.13, "sites": 6}}, "run_times": ["a batch of r²SCAN relaxations in our DFT code, 179 runs (108 atoms): 13 to 1,172 s each on 16 vCPUs (AMD EPYC, Intel Xeon).", "a batch of HSE06 relaxations in our DFT code, 52 runs (108 atoms): 51 to 5,072 s each on 16 vCPUs (AMD EPYC, Intel Xeon).", "a batch of HSE06 single points in our DFT code, 6 runs (108 atoms): 532 to 1,451 s each on 16 vCPUs (AMD EPYC).", "a further r²SCAN relaxation in our DFT code, 6 runs (108 atoms): 80 to 331 s each on 8 vCPUs (Intel Xeon).", "a further r²SCAN relaxation in our DFT code, 6 runs (108 atoms): 79 to 392 s each on 5 vCPUs (Intel Xeon).", "a further r²SCAN relaxation in our DFT code, 3 runs (108 atoms): 185 to 248 s each on 6 vCPUs (Intel Xeon).", "a further HSE06 relaxation in our DFT code, 8 runs (108 atoms): 69 to 727 s each on 16 vCPUs (Intel Xeon).", "a further HSE06 single point in our DFT code (108 atoms): 207 s on 16 vCPUs (Intel Xeon).", "a further r²SCAN relaxation in our DFT code, 7 runs (108 atoms): 218 to 629 s each on 4 vCPUs (Intel Xeon).", "a further HSE06 relaxation in our DFT code, 7 runs (108 atoms): 525 to 1,628 s each on 8 vCPUs (Intel Xeon).", "a further r²SCAN relaxation in our DFT code (108 atoms): 74 s on 16 vCPUs (Intel Xeon)."]}